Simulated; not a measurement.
{"formula": "V5S4", "space_group": "I4/m", "property": "magnetic ground state among collinear orders", "method": {"name": "r²SCAN", "program": "dft", "known_error": "On metals of V to Ni other than oxides and halides in our tests, it told rightly whether a magnet has a net moment or is an antiferromagnet in 82 of 96, made strong magnets' net moments 14% too large on average, and gave moments to 13 of 22 that have no magnetic order."}, "notes": ["The moments are spins alone, and a site's is that within a sphere whose radius is about 0.4 of its atom's shortest bond.", "A label such as V1 counts that element's sites, in the structure's order.", "r²SCAN can give a metal moments that are too large, or that the real one lacks, and can choose the wrong order."], "caution": "Some of these results are doubtful; see the notes after them.", "values": {"magnetic_order": "antiferromagnetic", "kind_of_order_is_decided_in_this_method": true, "net_moment_μB_per_formula_unit": 0.0, "site_moments_μB": {"V1": [1.29, -1.29], "V2": [1.36, -1.36]}, "list_of_orders": [{"order": "the ground state's order (spins opposed in all of the V1–V2 pairs at 2.66 Å, none of the V2–V2 pairs at 2.97 Å, all at 3.01 Å and all at 4.47 Å)", "energy_meV_per_magnetic_atom": -88}, {"order": "spins opposed in all of the V2–V2 pairs at 2.97 Å, half at 3.01 Å and half at 4.47 Å (0.9 μB on only 4/5 of the V)", "energy_meV_per_magnetic_atom": -15.3}, {"order": "spins opposed in all of the V1–V2 pairs at 2.66 Å, none of the V2–V2 pairs at 2.97 Å, none at 3.01 Å and none at 4.47 Å (0.5 μB on V)", "energy_meV_per_magnetic_atom": 0}]}, "structure": {"cell": {"a": 9.061, "c": 3.248}, "sites": [["V", "2a", 0, 0, 0], ["V", "8h", 0.3017, 0.3798, 0], ["S", "8h", 0.0641, 0.2697, 0]], "relaxed_in": "r²SCAN", "starting_structure": "a measured one from the Crystallography Open Database"}, "ground_state": {"method": "r²SCAN", "program": "dft", "energy_above_hull_meV_per_atom": 96}, "notes_on_the_results": {"notes": ["By their coarse meshes of k-points, the list's energies can be several meV off.", "Spins are opposed in all of the V1–V2 pairs at 2.66 Å and in none of the V2–V2 pairs at 2.97 Å. The spins form alternating (001) layers, 1.6 Å apart.", "This is the lowest state found from 16 collinear starts. The list's distances and energies, per V, are from rougher runs with fewer k-points, on one structure close to the final one. With the two compared states relaxed and with the full k-points, this state lies 58 meV per V below the state with weak moments.", "In the relaxed state with parallel spins, an ion's moment is under half of its size here, so that difference isn't a coupling of the spins."]}}